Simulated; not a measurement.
{"property": "formation energy and charge levels of a defect in a 2D semiconductor or insulator", "host": "monolayer HfS₂ (1T)", "formula": "HfS2", "defect": "Ta on a site of Hf beside a vacancy on a site of S", "symbol": "Ta_Hf–v_S", "series": ["Atoms on a site of Hf, beside a vacancy on a site of S, in monolayer HfS₂, with what is put in changing", "Monolayers with Ta on the site of a cation beside a vacancy on the site of an anion, with the host changing"], "method": "Plane-wave PAW DFT in our DFT code, on a free-standing monolayer that repeats only in its plane, with no symmetry and no vibrations. r²SCAN+rVV10 made 71 rough relaxations in a cell of 36 sites at one k-point, from different sites, remade bonds, random moves and net spins, and from the lowest neutral shapes among 120 relaxations in the learned potential PET-MAD and in another. r²SCAN+rVV10 relaxed the lowest few at each charge in the main cell of 108 sites at Γ, and HSE06, which has no dispersion here, relaxed the lowest few of those, and each charge's shape at the next. r²SCAN+rVV10 also tried HSE06's lowest. rev-vdW-DF2 relaxed only r²SCAN+rVV10's lowest, or failing that HSE06's. Each of these three functionals has its own lattice, which is held. Forces were brought under 0.025 eV/Å. The charges from −2 to +2 were tried. The screened hybrid is a single point on HSE06's structure. It is r²SCAN with a share of exact exchange that follows the sheet's calculated screening, from 10% at short range to 100% at long range. Spin–orbit coupling is only in the values that name it, which are single points with any moment along the normal. Each listed charge's lowest state in the main cell was tested by our DFT code's search for lower electronic states. A charged cell is corrected to a lone defect by our own form of the dielectric-slab correction (after Komsa and others, Phys. Rev. X 4, 031044), with r²SCAN+rVV10's static polarisabilities and the far atoms' potentials.", "lab_check_and_known_error": "This kind missed its lab check for levels, sites and ionisation energies, and passed it for the type of doping. The levels were measured by tunnelling in Mo and W dichalcogenides on substrates, while these sheets are free, and are themselves uncertain by 0.1 to 0.35 eV. With spin–orbit shifts added, HSE06's one-electron levels missed 21 measured depths by 0.30 eV on average (14% of the gap, against a mark of 10%), mostly by being shallower, and ordered 87% of clearly different pairs rightly. Its charge transition levels missed 12 by 0.29 eV (15%), the screened hybrid's by 0.27 (14%), and both ordered only 55% rightly. HSE06 had the measured type of doping in 24 of 26 cases, and the site, shape or spin in 10 of 14, some of them measured on thicker crystals, and two hosts' ionisation energies missed by 3% on average. Before doubtful measurements were set aside those were 25 of 29, 10 of 15 and, for three hosts, 6%. No formation energy was checked against a measurement. In r²SCAN+rVV10, and mostly in Mo and W dichalcogenides, a cell about twice as large moved formation energies and levels by 0.02 eV on average (under 1% of the mean energy or gap), though a shallow carrier's can move by 0.2. In that functional VASP repeated 49 formation energies to 0.02 eV on average (0.7% of their mean size), and 99 levels to under 0.01 eV (0.3% of the gap). In 59 cases from across this kind, a search with three times the starts found an HSE06 state that was over 0.1 eV lower (4% of a typical gap) at 10 of 195 charges, by up to 0.85 eV, though at none in a Mo or W dichalcogenide.", "definitions": "A defect counts as named while its guests stay near their sites and no other atom leaves its own by most of a bond. Other defects of the same atoms, such as swaps, weren't searched in full. Charge transition levels are thermodynamic, between the lowest shapes and spins found at each charge, and include the weakly screened energy of charging a sheet in vacuum. Of the band gaps, only the screened hybrid's and G₀W₀'s have that energy too, so a level just beyond another method's edge (a negative depth) can be inside a free sheet's gap. The screened hybrid's depths can be a few tenths of an eV too large, as its gap is mostly wider than G₀W₀'s and lacks spin–orbit coupling. A substrate or a dielectric would narrow the gap, and make donors and acceptors shallower. A carrier spreads over the cell if its mean weight on the outer half of the atoms is over 60% of that on all. A charge that is only such a carrier isn't counted, and a method that doesn't hold a charge has no value for its levels. A defect that is positive at mid-gap acts as a donor, and one that is negative as an acceptor, while a neutral one may still be a deep trap. There two charges are given where a level lies within 0.1 eV, and a neutral defect's spread carrier counts as given up. The screening length is 2π times the in-plane polarisability. One-electron levels are Kohn–Sham eigenvalues above that method's valence band, aligned by the far atoms with no charge correction. They're among the ten bands on either side of the last filled one, less those that spread over the cell. Without spin or spin–orbit coupling each holds two electrons. HSE06's solid reservoirs have r²SCAN+rVV10's cells, which are scaled to its own minimum unless they hold layers, chains or molecules. In a limit that is rich in one of the host's elements, the monolayer sets the other's, and no further compound is considered. A method in which the monolayer is unstable against its elements has no such limits. Heights count from the bent sheet, and nearest atoms are in Å from the defect's middle, with z along the normal. Moments are Hirshfeld's. A small v is a vacancy.", "notes": ["Ta_Hf–v_S(-1) is counted, in r²SCAN+rVV10 and the runs that start from it, with another shape. There: One Ta lies 0.26 Å along the normal and 0.42 Å sideways from a site of Hf, with 5 S at 2.28, 2.45 (×3) and 2.47 Å and 4 Hf at 3.33 (×2) and 3.55 (×2) Å. A site of S is empty, and around it Hf–Hf is 4.12 Å, against 3.63 Å in the perfect sheet. The two sites are 2.55 Å apart. The sheet bends by 0.1 Å across the cell.", "Ta_Hf–v_S(-1) has another spin within 0.05 eV in HSE06, so its spin is undecided.", "The charge +3 wasn't tried, and may be stable too."], "host_values": {"lattice_constants_Å": {"HSE06": [3.649], "r²SCAN+rVV10": [3.633], "rev-vdW-DF2": [3.629]}, "bonds_in_HSE06_Å": {"Hf–S": [2.55]}, "band_gap_eV": {"HSE06": 2.18, "screened hybrid": 3.05, "r²SCAN+rVV10": 1.63, "rev-vdW-DF2": 1.22, "r²SCAN+rVV10 with spin–orbit coupling": 1.56, "G₀W₀ from r²SCAN, on HSE06's structure": 3.04}, "valence_band_from_the_vacuum_eV": {"HSE06": -7.06, "screened hybrid": -7.5, "r²SCAN+rVV10": -6.71, "rev-vdW-DF2": -6.52, "r²SCAN+rVV10 with spin–orbit coupling": -6.64}, "static_screening_length_in_r²SCAN+rVV10_Å": 101.8, "carriers_trapped_by_the_perfect_sheet": {"about": "In the same cells and methods, the sheet with no defect was searched for a pair of holes or of electrons that traps itself, from joined atoms and broken bonds, and in HSE06 for a single carrier, from a few distortions. A positive depth means that they are lower trapped than in the band, and a negative one that the state is metastable. No barrier to trapping was calculated, and none of this was checked against a measurement.", "states": [{"carriers": "two holes", "structure_in_HSE06": "Of the host's atoms, these have drawn together: S–S from 3.65 to 2.09 Å. Of the host's atoms, these have drawn apart: Hf–S from 2.55 to 3.66 Å (×2). The sheet bends by 0.2 Å across the cell.", "transition": "(+2/0)", "above_the_valence_band_eV": {"HSE06": -0.27, "screened hybrid": 0.06, "r²SCAN+rVV10": -0.7}}]}, "formation_energy_eV_per_formula_unit": {"HSE06": -5.32, "r²SCAN+rVV10": -5.21, "rev-vdW-DF2": -4.72}}, "formation_energy_when_neutral_eV": {"caution": "Some of these results are doubtful; see the notes after them.", "from bcc Ta, hcp Hf and α-S": {"HSE06": 5.89, "r²SCAN+rVV10": 6.04, "rev-vdW-DF2": 5.31}, "on the two limits": "They are lower bounds, since a guest's own compounds with the host's elements may form first, which can raise them by several eV.", "Hf-rich, with Ta from bcc Ta": {"HSE06": 3.23, "r²SCAN+rVV10": 3.43, "rev-vdW-DF2": 2.95}, "S-rich, with Ta from bcc Ta": {"HSE06": 0.57, "r²SCAN+rVV10": 0.83, "rev-vdW-DF2": 0.59}, "notes_on_the_results": {"caution": ["The defect overlaps its images, so this value depends on the cell's size. In r²SCAN+rVV10 it moves by +0.18 eV from Γ to the zone's boundary. In rev-vdW-DF2 a carrier spreads over the cell, unlike in HSE06."]}}, "energy_to_part_it_into_its_two_neutral_defects_eV": {"HSE06": 0.54, "r²SCAN+rVV10": 0.3, "rev-vdW-DF2": 0.15}, "charge_with_the_Fermi_level_at_mid_gap": {"HSE06": "+2", "screened hybrid": "+2", "r²SCAN+rVV10": "+2 or +1", "rev-vdW-DF2": "+2 or +1"}, "charges_stable_within_the_gap": {"HSE06": [2, 1, 0], "screened hybrid": [2, 1, 0, -1]}, "charge_transition_levels": [{"transition": "(+2/+1)", "from_the_vacuum_eV": {"HSE06": -5.82, "screened hybrid": -5.84, "r²SCAN+rVV10": -5.85, "rev-vdW-DF2": -5.95, "r²SCAN+rVV10 with spin–orbit coupling": -5.84}, "above_the_valence_band_eV": {"HSE06": 1.24, "screened hybrid": 1.66, "r²SCAN+rVV10": 0.86, "rev-vdW-DF2": 0.57, "r²SCAN+rVV10 with spin–orbit coupling": 0.8}, "below_the_conduction_band_eV": {"HSE06": 0.94, "screened hybrid": 1.4, "r²SCAN+rVV10": 0.77, "rev-vdW-DF2": 0.65, "r²SCAN+rVV10 with spin–orbit coupling": 0.76}}, {"transition": "(+1/0)", "caution": "Some of these results are doubtful; see the notes after them.", "from_the_vacuum_eV": {"HSE06": -5.33, "screened hybrid": -5.35, "r²SCAN+rVV10": -5.39, "rev-vdW-DF2": -5.54, "r²SCAN+rVV10 with spin–orbit coupling": -5.39}, "above_the_valence_band_eV": {"HSE06": 1.73, "screened hybrid": 2.14, "r²SCAN+rVV10": 1.31, "rev-vdW-DF2": 0.98, "r²SCAN+rVV10 with spin–orbit coupling": 1.25}, "below_the_conduction_band_eV": {"HSE06": 0.46, "screened hybrid": 0.91, "r²SCAN+rVV10": 0.31, "rev-vdW-DF2": 0.24, "r²SCAN+rVV10 with spin–orbit coupling": 0.31}, "notes_on_the_results": {"caution": ["In rev-vdW-DF2 a carrier spreads over the cell, unlike in HSE06."]}}, {"transition": "(0/-1)", "caution": "Some of these results are doubtful; see the notes after them.", "from_the_vacuum_eV": {"HSE06": -4.6, "screened hybrid": -4.6, "r²SCAN+rVV10": -4.83, "rev-vdW-DF2": -5.17, "r²SCAN+rVV10 with spin–orbit coupling": -4.82}, "above_the_valence_band_eV": {"HSE06": 2.46, "screened hybrid": 2.9, "r²SCAN+rVV10": 1.88, "rev-vdW-DF2": 1.35, "r²SCAN+rVV10 with spin–orbit coupling": 1.82}, "below_the_conduction_band_eV": {"HSE06": -0.27, "screened hybrid": 0.16, "r²SCAN+rVV10": -0.26, "rev-vdW-DF2": -0.13, "r²SCAN+rVV10 with spin–orbit coupling": -0.25}, "notes_on_the_results": {"caution": ["The defect overlaps its images, so this value depends on the cell's size. In r²SCAN+rVV10 it moves by +0.21 eV from Γ to the zone's boundary. In rev-vdW-DF2 a carrier spreads over the cell, unlike in HSE06. At the charge -1, r²SCAN+rVV10 has another shape or spin than HSE06, and rev-vdW-DF2 starts from that. At the charge -1 the carrier is lower when spread over the cell in HSE06 and r²SCAN+rVV10, where a higher state that holds it is counted."]}}, {"transition": "(-1/-2)", "caution": "Some of these results are doubtful; see the notes after them.", "from_the_vacuum_eV": {"HSE06": -4.24, "screened hybrid": -4.3, "r²SCAN+rVV10": -4.25, "r²SCAN+rVV10 with spin–orbit coupling": -4.26}, "above_the_valence_band_eV": {"HSE06": 2.82, "screened hybrid": 3.19, "r²SCAN+rVV10": 2.46, "r²SCAN+rVV10 with spin–orbit coupling": 2.38}, "below_the_conduction_band_eV": {"HSE06": -0.63, "screened hybrid": -0.14, "r²SCAN+rVV10": -0.83, "r²SCAN+rVV10 with spin–orbit coupling": -0.82}, "notes_on_the_results": {"caution": ["The defect overlaps its images, so this value depends on the cell's size. In r²SCAN+rVV10 it moves by -0.14 eV from Γ to the zone's boundary. At the charge -1, r²SCAN+rVV10 has another shape or spin than HSE06, and rev-vdW-DF2 starts from that. At the charge -1 the carrier is lower when spread over the cell in HSE06 and r²SCAN+rVV10, where a higher state that holds it is counted. At the charge -2 the carrier is lower when spread over the cell in HSE06 and r²SCAN+rVV10, where a higher state that holds it is counted."]}}], "agreement_of_the_methods": "HSE06, r²SCAN+rVV10 and rev-vdW-DF2 agree on the sign of the formation energy from the elements, and span 0.73 eV, or 12% of the largest. HSE06, screened hybrid, r²SCAN+rVV10 and rev-vdW-DF2 agree on its charge at mid-gap, though a level lies close to there. From the vacuum, the 4 functionals' (+2/+1) levels span 0.13 eV, or 6% of HSE06's gap. From the vacuum, the 4 functionals' (+1/0) levels span 0.21 eV, or 10% of HSE06's gap. From the vacuum, the 4 functionals' (0/-1) levels span 0.57 eV, or 26% of HSE06's gap. From the vacuum, the 3 functionals' (-1/-2) levels span 0.06 eV, or 3% of HSE06's gap.", "states": [{"charge": 2, "method": "HSE06", "net_spin_μB": 1, "structure": "One Ta lies 0.21 Å along the normal and 0.41 Å sideways from a site of Hf, with 5 S at 2.31, 2.39, 2.44 (×2) and 2.48 Å and 4 Hf at 3.30, 3.46 and 3.69 (×2) Å. A site of S is empty, and around it Hf–Hf is 4.16 Å, against 3.65 Å in the perfect sheet. The two sites are 2.55 Å apart. The sheet bends by 0.2 Å across the cell.", "largest_moments_μB": ["Ta 0.45", "Hf 0.20", "S 0.09", "S 0.06"], "Bader_charges_e": ["Ta +2.03"], "one_electron_levels_in_the_gap_eV": {"HSE06": ["1.30: up, filled, 41% on S, 33% on Ta, 26% on Hf", "2.07: up, empty, 42% on Hf, 41% on S, 16% on Ta"], "r²SCAN+rVV10 with spin–orbit coupling": ["1.25: filled", "1.45: empty", "1.48: empty"]}, "charge_correction_eV": 1.9, "nearest_atoms": ["Ta -0.01 -1.26 -0.30", "S 0.02 -3.13 -1.65", "S 1.69 -1.84 1.27", "S -1.72 -1.87 1.32", "S -1.66 0.18 -1.38", "S 1.67 0.17 -1.44", "Hf -2.08 2.47 -0.34", "Hf 2.09 2.46 -0.40", "Hf -1.80 -4.01 -0.04", "Hf 1.89 -4.14 -0.01", "S 3.56 1.30 1.24", "S 1.84 4.30 1.24", "S -3.55 1.31 1.30", "S -1.81 4.32 1.27", "S -0.01 3.29 -1.52", "Hf 3.66 -0.86 -0.15", "Hf -3.66 -0.87 -0.05"]}, {"charge": 1, "method": "HSE06", "net_spin_μB": 2, "structure": "One Ta lies 0.24 Å along the normal and 0.44 Å sideways from a site of Hf, with 5 S at 2.31, 2.46 (×3) and 2.52 Å and 4 Hf at 3.21, 3.43, 3.50 and 3.67 Å. A site of S is empty, and around it Hf–Hf is 4.16 Å, against 3.65 Å in the perfect sheet. The two sites are 2.55 Å apart. The sheet bends by 0.2 Å across the cell.", "largest_moments_μB": ["Ta 0.85", "Hf 0.27", "Hf 0.12", "S 0.12", "S 0.09"], "Bader_charges_e": ["Ta +1.86"], "one_electron_levels_in_the_gap_eV": {"HSE06": ["1.33: up, filled, 39% on S, 31% on Ta, 30% on Hf", "1.42: up, filled, 40% on S, 35% on Ta, 25% on Hf"], "r²SCAN+rVV10 with spin–orbit coupling": ["1.19: filled", "1.25: filled", "1.50: empty"]}, "charge_correction_eV": 0.49, "nearest_atoms": ["Ta -0.04 -1.27 -0.33", "S 0.07 -3.15 -1.68", "S 1.70 -1.87 1.28", "S 1.69 0.19 -1.45", "S -1.71 -1.88 1.38", "S -1.65 0.21 -1.44", "Hf -2.05 2.47 -0.39", "Hf 2.11 2.45 -0.42", "Hf -1.75 -3.98 -0.06", "Hf 1.88 -4.10 0.00", "Hf -3.50 -0.87 -0.06", "S 3.58 1.33 1.25", "S -3.50 1.34 1.28", "S 1.86 4.31 1.22", "S -1.78 4.33 1.25", "Hf 3.60 -0.85 -0.11", "S 0.02 3.32 -1.55"], "next_states_found": [{"higher_by_eV": {"HSE06": 0.12}, "net_spin_μB": 0, "structure": "One Ta lies 0.23 Å along the normal and 0.44 Å sideways from a site of Hf, with 5 S at 2.30, 2.45 (×3) and 2.51 Å and 4 Hf at 3.24, 3.43, 3.51 and 3.66 Å. A site of S is empty, and around it Hf–Hf is 4.16 Å, against 3.65 Å in the perfect sheet. The two sites are 2.55 Å apart. The sheet bends by 0.2 Å across the cell."}, {"higher_by_eV": {"HSE06": 0.23}, "net_spin_μB": 0, "structure": "One Ta lies 0.16 Å along the normal and 0.46 Å sideways from a site of Hf, with 5 S at 2.31, 2.42 (×2) and 2.48 (×2) Å and 4 Hf at 3.26 (×2) and 3.65 (×2) Å. A site of S is empty, and around it Hf–Hf is 4.15 Å, against 3.65 Å in the perfect sheet. The two sites are 2.55 Å apart."}]}, {"charge": 0, "method": "HSE06", "net_spin_μB": 3, "structure": "One Ta lies 0.19 Å along the normal and 0.46 Å sideways from a site of Hf, with 5 S at 2.36, 2.47 (×2) and 2.51 (×2) Å and 4 Hf at 3.22 (×2) and 3.55 (×2) Å. A site of S is empty, and around it Hf–Hf is 4.16 Å, against 3.65 Å in the perfect sheet. The two sites are 2.54 Å apart. The sheet bends by 0.1 Å across the cell.", "largest_moments_μB": ["Ta 1.14", "Hf 0.29", "Hf 0.29", "S 0.15", "Hf 0.11", "Hf 0.11", "S 0.11"], "Bader_charges_e": ["Ta +1.74"], "one_electron_levels_in_the_gap_eV": {"HSE06": ["1.40: up, filled, 39% on S, 33% on Hf, 28% on Ta", "1.45: up, filled, 38% on S, 31% on Ta, 30% on Hf", "1.59: up, filled, 39% on S, 31% on Ta, 30% on Hf"], "r²SCAN+rVV10 with spin–orbit coupling": ["1.20: filled", "1.29: filled", "1.34: filled"]}, "nearest_atoms": ["Ta 0.00 -1.28 -0.27", "S 0.00 -3.16 -1.70", "S 1.66 0.21 -1.42", "S -1.66 0.21 -1.42", "S 1.73 -1.87 1.39", "S -1.73 -1.87 1.39", "Hf -2.08 2.46 -0.39", "Hf 2.08 2.46 -0.39", "Hf 1.77 -3.97 -0.06", "Hf -1.77 -3.97 -0.06", "Hf 3.52 -0.87 -0.05", "Hf -3.52 -0.87 -0.05", "S 3.54 1.35 1.29", "S -3.54 1.35 1.28", "S -1.82 4.33 1.24", "S 1.82 4.33 1.24", "S 0.00 3.33 -1.54"], "next_states_found": [{"higher_by_eV": {"HSE06": 0.13}, "net_spin_μB": 1, "structure": "One Ta lies 0.18 Å along the normal and 0.49 Å sideways from a site of Hf, with 5 S at 2.34, 2.45 (×2), 2.47 and 2.54 Å and 4 Hf at 3.12, 3.28, 3.48 and 3.66 Å. A site of S is empty, and around it Hf–Hf is 4.15 Å, against 3.65 Å in the perfect sheet. The two sites are 2.55 Å apart."}]}, {"charge": -1, "method": "HSE06", "net_spin_μB": 0, "structure": "One Ta lies 0.14 Å along the normal and 0.54 Å sideways from a site of Hf, with 5 S at 2.36, 2.45 (×2), 2.46 and 2.61 Å and 4 Hf at 2.96, 3.25, 3.35 and 3.70 Å. A site of S is empty, and around it Hf–Hf is 4.16 Å, against 3.65 Å in the perfect sheet. The two sites are 2.54 Å apart.", "Bader_charges_e": ["Ta +1.64"], "one_electron_levels_in_the_gap_eV": {"HSE06": ["1.69: filled, 40% on Hf, 38% on S, 22% on Ta", "1.74: filled, 37% on Hf, 36% on S, 26% on Ta"], "r²SCAN+rVV10 with spin–orbit coupling": ["1.40 (×2): filled", "1.45 (×2): filled"]}, "charge_correction_eV": 0.43, "nearest_atoms": ["Ta -0.07 -1.31 -0.21", "S 1.69 0.21 -1.38", "S 0.16 -3.08 -1.75", "S -1.59 0.23 -1.37", "S 1.77 -1.85 1.33", "S -1.71 -1.83 1.53", "Hf -1.64 -3.83 -0.08", "Hf -2.02 2.47 -0.35", "Hf 2.14 2.47 -0.41", "Hf 1.77 -3.98 -0.03", "Hf -3.40 -0.90 -0.02", "Hf 3.60 -0.83 -0.08", "S 1.90 4.35 1.24", "S 3.62 1.38 1.27", "S -1.75 4.37 1.27", "S -3.49 1.38 1.31", "S 0.06 3.36 -1.52"], "next_states_found": [{"higher_by_eV": {"HSE06": 0.02}, "net_spin_μB": 4, "structure": "One Ta lies 0.10 Å along the normal and 0.26 Å sideways from a site of Hf, with 5 S at 2.42, 2.48 (×2) and 2.54 (×2) Å and 6 Hf at 3.33 (×2), 3.52 (×2) and 3.92 (×2) Å. A site of S is empty, and around it Hf–Hf is 3.83 Å, against 3.65 Å in the perfect sheet. The two sites are 2.54 Å apart."}, {"higher_by_eV": {"HSE06": 0.1}, "net_spin_μB": 2, "structure": "One Ta lies 0.16 Å along the normal and 0.37 Å sideways from a site of Hf, with 5 S at 2.38, 2.48 (×2) and 2.52 (×2) Å and 6 Hf at 3.27 (×2), 3.53 (×2) and 4.04 (×2) Å. A site of S is empty, and around it Hf–Hf is 3.79 Å, against 3.65 Å in the perfect sheet. The two sites are 2.55 Å apart."}]}, {"charge": -2, "method": "HSE06", "net_spin_μB": 3, "structure": "One Ta lies 0.19 Å sideways from a site of Hf, with 5 S at 2.52 (×2), 2.55 (×2) and 2.61 Å and 6 Hf at 3.30 (×2), 3.54 (×2) and 3.67 (×2) Å. A site of S is empty, and around it Hf–Hf is 3.43 Å, against 3.65 Å in the perfect sheet. The two sites are 2.55 Å apart.", "largest_moments_μB": ["Ta 1.29", "Hf 0.15", "Hf 0.14", "Hf 0.13", "Hf 0.13", "Hf 0.10", "Hf 0.10"], "Bader_charges_e": ["Ta +1.34"], "one_electron_levels_in_the_gap_eV": {"HSE06": ["1.01: up, filled, 39% on Hf, 32% on S, 29% on Ta", "1.40: up, filled, 44% on Ta, 33% on S, 23% on Hf", "1.71: up, filled, 37% on Hf, 34% on S, 29% on Ta", "1.83: up, filled, 37% on S, 36% on Hf, 27% on Ta", "1.34: down, filled, 50% on Hf, 29% on S, 21% on Ta"], "r²SCAN+rVV10 with spin–orbit coupling": ["0.89: filled", "1.12: filled", "1.21: filled", "1.36: filled", "1.45: filled"]}, "charge_correction_eV": 1.87, "nearest_atoms": ["Ta 0.00 -0.96 -0.13", "S 1.73 -2.09 1.37", "S -1.73 -2.09 1.37", "Hf 1.71 1.86 -0.18", "Hf -1.71 1.86 -0.18", "S 0.00 -3.16 -1.52", "S -1.84 -0.15 -1.65", "S 1.84 -0.15 -1.65", "Hf 1.76 -4.18 -0.05", "Hf -1.76 -4.18 -0.05", "S -1.78 3.99 1.34", "S 1.79 3.99 1.34", "Hf -3.53 -1.13 -0.08", "Hf 3.53 -1.13 -0.08", "S 3.55 0.96 1.35", "S -3.55 0.96 1.36", "S 0.00 3.10 -1.59"]}], "lowest_neutral_shapes_of_the_search": [{"method": "r²SCAN+rVV10, roughly, in the small cell", "above_the_lowest_eV": 0.0, "net_spin_μB": 3, "structure": "One Ta lies 0.18 Å along the normal and 0.46 Å sideways from a site of Hf, with 5 S at 2.34, 2.45, 2.47, 2.49 and 2.51 Å and 4 Hf at 3.18, 3.26, 3.53 and 3.61 Å. A site of S is empty, and around it Hf–Hf is 4.14 Å, against 3.63 Å in the perfect sheet. The two sites are 2.55 Å apart."}, {"method": "r²SCAN+rVV10, roughly, in the small cell", "above_the_lowest_eV": 0.32, "net_spin_μB": 3, "structure": "One Ta lies 0.09 Å along the normal and 0.27 Å sideways from a site of Hf, with 5 S at 2.41, 2.46 (×2), 2.50 and 2.52 Å and 6 Hf at 3.33, 3.36, 3.61, 3.64, 3.93 and 3.98 Å. A site of S is empty, and around it Hf–Hf is 3.85 Å, against 3.63 Å in the perfect sheet. The two sites are 2.55 Å apart."}], "run_times": ["r²SCAN+rVV10 single point in our DFT code (36 atoms): 14 s on 4 vCPUs (AMD EPYC).", "r²SCAN+rVV10 rough relaxations of the search, up to eight in turn, in our DFT code, 17 runs (35 atoms): 28 to 1,335 s each on 4 vCPUs (AMD EPYC 9755).", "relaxations with a learned potential, and not DFT (35 atoms): 2 s on one shared H100.", "relaxations with the learned potential PET-MAD, and not DFT (35 atoms): 75 s on 16 vCPUs (AMD EPYC).", "r²SCAN+rVV10 single point in our DFT code, 7 runs (107 to 108 atoms): 43 to 245 s each on 16 vCPUs (AMD EPYC, AMD EPYC 9755, Intel Xeon 6975P-C).", "r²SCAN+rVV10 relaxation in our DFT code, 14 runs (107 atoms): 149 to 502 s each on 16 vCPUs (AMD EPYC 9755, Intel Xeon 6975P-C).", "HSE06 single point in our DFT code (108 atoms): 17 s on one H200.", "HSE06 relaxation in our DFT code, 19 runs (107 atoms): 17 to 55 s each on one H100.", "HSE06 search for a lower electronic state in our DFT code, 6 runs (107 atoms): 38 to 139 s each on one H100.", "r²SCAN+rVV10 search for a lower electronic state in our DFT code, 7 runs (107 atoms): 391 to 1,345 s each on 16 vCPUs (AMD EPYC 9755, Intel Xeon 6975P-C).", "screened hybrid single point in our DFT code (108 atoms): 38 s on one H200.", "screened hybrid single point with a search for a lower electronic state in our DFT code, 5 runs (107 atoms): 69 to 138 s each on one H100.", "rev-vdW-DF2 single point in our DFT code (108 atoms): 30 s on 16 vCPUs (AMD EPYC).", "rev-vdW-DF2 relaxation with a search for a lower electronic state in our DFT code, 5 runs (107 atoms): 118 to 572 s each on 16 vCPUs (AMD EPYC 9755, Intel Xeon 6975P-C).", "r²SCAN+rVV10 spin–orbit single point in our DFT code (108 atoms): 22 s on one H100.", "r²SCAN+rVV10 spin–orbit single point with a search for a lower electronic state in our DFT code, 5 runs (107 atoms): 27 to 46 s each on one H100."]}